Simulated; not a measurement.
{"material": "amorphous C₈₂H₁₈ at 2.656 g/cm³", "family": "covalent amorphous films", "design": {"base": "C", "second": "H", "second_percent": 18, "third": null, "third_percent": 0, "fourth": null, "fourth_percent": 0, "packing": 86}, "nominal_atomic_percent": {"C": 82.0, "H": 18.0}, "method": "One cell of this glass, which learned potentials quenched from the melt and DFT then relaxed. One cell's values scatter about the glass's. Springs hindered gas molecules from forming while it was hot, and where there is Si they also hinder any O from bonding to C or H. The density is an input. So fast a quench leaves far more dangling bonds than a real film has, and the composition may really crystallise or unmix. VASP then calculated the cells in r²SCAN+rVV10 at one k-point, without spin. A cell counts as relaxed if no force is over 0.15 eV/Å. A learned potential proposes how the ions follow a strain or a field, and directions in which it slides are pinned. That can leave one cell's modulus a fifth too high. The moduli are Voigt's averages, an upper bound. Neighbours are counted within 0.4 Å of the sum of their covalent radii but not across four-membered rings, and their means are over the atoms other than hydrogen. The mean bond length averages each kind of bond's median, and leaves out bonds to hydrogen. The formation energy is from the elements' crystals and molecules, whose runs had their own cutoff and k-meshes, with no correction. The electrons' responses are plain r²SCAN's. The spectrum is of independent electrons on a finer mesh, with the empty bands raised by HSE06's shift. The index is at 633 nm, from ε∞ in a finite field, with that spectrum's dispersion. A defect's absorption can pull a cell's index below √ε∞.", "check_against_measurements": {"summary": "Against measurements on deposited films, at their measured densities, this method's mean error, and its root-mean-square error in a change, were: Young's modulus 15% high and 31% (9 cases, and 4 with no value); index 31% high and 76% (10 cases, and 7 with no value); dielectric constant κ 4% low and 23% (13 cases, and 1 with no value). Over amorphous materials of all sorts, they were 1% high and 2% for 50 bond lengths, and 1% high and 13% for 53 coordination numbers. The index did no better than predicting no change. No formation energy or thermal conductivity was compared.", "properties": {"Young's modulus": {"bar": "missed, with an error in a change of 31%, against a bar of 22% and 143% for predicting no change", "least_change_taken_as_resolved": "37%"}, "dielectric constant κ": {"bar": "missed, with an error in a change of 23%, against a bar of 15% and 40% for predicting no change", "least_change_taken_as_resolved": "27%"}, "mean bond length": {"bar": "missed, with an error in a change of 2.7% among films, against a bar of 2% and 22% for predicting no change", "least_change_taken_as_resolved": "4%"}, "mean coordination number": {"bar": "missed, with an error in a change of 13% (15% among films), against a bar of 10% and 69% for predicting no change", "least_change_taken_as_resolved": "17%"}}, "failed": {"refractive index": "an error in a change of 76%, against a bar of 3.5% and 18% for predicting no change"}}, "atoms_in_the_cell": {"C": 92, "H": 20}, "density_g_per_cm3": 2.656, "youngs_modulus_gpa": 500.623, "mean_coordination": 3.652, "mean_bond_length_angstrom": 1.522, "formation_energy_ev_per_atom": 0.468, "pressure_gpa": 3.296, "bulk_modulus_gpa": 265.249, "shear_modulus_gpa": 211.155, "hse06_gap_between_levels_at_gamma_ev": 0.473, "failures": ["It gave no response to a field. Its gap in r²SCAN is under 0.25 eV, which is too narrow for a finite field."], "structure_from_the_learned_potential": {"cubic_cell_side_angstrom": 8.894, "positions_angstrom": {"C": [[6.811, 2.612, 0.087], [5.416, 2.614, 8.329], [6.743, 0.257, 3.979], [7.591, 4.933, 3.067], [6.538, 8.273, 0.504], [0.286, 2.555, 4.309], [2.481, 5.574, 2.491], [1.19, 0.354, 5.996], [2.337, 4.19, 7.263], [7.352, 0.518, 2.597], [5.19, 4.884, 1.846], [1.909, 8.033, 3.588], [6.655, 4.37, 1.792], [6.018, 6.814, 3.172], [4.743, 8.81, 6.104], [5.427, 2.601, 6.816], [0.057, 2.444, 1.972], [3.342, 6.495, 4.588], [5.391, 1.496, 1.572], [6.724, 6.052, 7.541], [6.858, 7.442, 5.596], [4.095, 3.162, 0.124], [1.471, 2.887, 0.156], [1.444, 4.388, 0.617], [0.184, 4.713, 1.273], [4.756, 8.837, 7.523], [0.948, 6.876, 3.773], [2.118, 3.723, 5.827], [3.295, 3.171, 5.39], [4.173, 3.212, 4.217], [0.633, 3.396, 5.524], [1.01, 7.32, 7.383], [3.551, 6.418, 3.059], [4.424, 5.793, 6.796], [8.059, 1.464, 6.493], [0.324, 5.875, 7.53], [4.57, 1.715, 0.31], [7.615, 2.079, 2.505], [5.898, 8.345, 8.123], [2.729, 4.747, 1.387], [4.41, 8.683, 3.078], [8.4, 7.419, 3.681], [7.763, 3.643, 8.449], [0.732, 3.222, 3.05], [8.685, 0.461, 5.46], [7.407, 4.136, 4.374], [7.735, 7.406, 0.512], [5.404, 5.788, 7.75], [7.776, 4.82, 0.571], [7.753, 8.304, 4.793], [3.206, 7.931, 2.711], [5.395, 7.721, 5.36], [4.936, 1.865, 4.178], [1.071, 0.341, 3.214], [5.557, 8.126, 3.83], [4.532, 1.233, 2.84], [8.502, 5.593, 6.224], [1.258, 7.636, 0.973], [4.55, 6.348, 5.431], [0.612, 1.124, 4.402], [0.189, 4.694, 2.718], [1.017, 1.72, 1.094], [7.563, 2.624, 3.987], [8.514, 4.498, 5.428], [7.801, 6.125, 8.568], [4.159, 1.057, 5.336], [2.126, 7.251, 4.853], [2.826, 8.601, 0.05], [2.945, 1.754, 7.385], [8.585, 8.511, 2.58], [2.772, 2.992, 8.207], [1.8, 7.726, 8.569], [1.818, 7.903, 6.152], [8.823, 7.811, 1.297], [3.963, 2.188, 6.306], [3.726, 0.72, 8.317], [7.319, 6.403, 3.254], [7.287, 6.387, 6.287], [0.317, 3.275, 8.032], [1.088, 4.626, 7.975], [1.218, 5.698, 3.035], [1.545, 1.427, 6.819], [0.38, 2.429, 6.771], [6.345, 0.31, 1.51], [4.95, 6.001, 2.641], [3.108, 5.498, 7.289], [6.574, 1.724, 6.111], [4.035, 4.24, 1.157], [2.446, 8.538, 1.49], [1.812, 0.861, 2.018], [6.456, 1.7, 4.59], [6.563, 2.714, 1.589]], "H": [[5.555, 3.639, 6.506], [2.813, 8.075, 6.564], [1.814, 3.224, 2.974], [6.439, 4.343, 4.817], [7.336, 4.007, 7.517], [6.213, 0.732, 6.356], [0.114, 7.951, 7.44], [0.502, 1.038, 0.393], [3.051, 5.867, 8.312], [3.194, 0.807, 4.885], [4.818, 4.075, 4.362], [2.45, 6.076, 6.675], [3.512, 1.589, 2.606], [3.666, 3.417, 3.286], [8.682, 3.285, 1.31], [7.193, 1.613, 8.776], [6.652, 8.14, 7.389], [8.034, 0.877, 7.414], [5.091, 5.58, 8.756], [5.231, 5.709, 4.862]]}}, "structure_relaxed_by_dft": {"cubic_cell_side_angstrom": 8.894, "positions_angstrom": {"C": [[6.816, 2.652, 0.065], [5.419, 2.626, 8.308], [6.727, 0.233, 3.96], [7.579, 4.905, 3.062], [6.601, 8.227, 0.553], [0.26, 2.554, 4.314], [2.501, 5.496, 2.522], [1.21, 0.403, 5.884], [2.333, 4.175, 7.268], [7.359, 0.524, 2.591], [5.192, 4.815, 1.857], [1.919, 7.987, 3.565], [6.669, 4.369, 1.787], [5.997, 6.757, 3.211], [4.707, 8.782, 6.122], [5.442, 2.602, 6.801], [0.01, 2.469, 1.954], [3.362, 6.435, 4.621], [5.431, 1.487, 1.54], [6.576, 6.5, 7.699], [6.872, 7.498, 5.613], [4.097, 3.133, 0.126], [1.446, 2.905, 0.169], [1.455, 4.417, 0.613], [0.223, 4.82, 1.296], [4.768, 8.696, 7.48], [0.943, 6.85, 3.762], [2.099, 3.7, 5.834], [3.268, 3.161, 5.363], [4.126, 3.154, 4.166], [0.592, 3.42, 5.523], [1.016, 7.352, 7.37], [3.594, 6.012, 3.289], [4.437, 5.779, 6.843], [8.067, 1.48, 6.49], [0.295, 5.905, 7.535], [4.612, 1.694, 0.277], [7.598, 2.064, 2.511], [6.052, 8.016, 8.066], [2.744, 4.744, 1.376], [4.373, 8.633, 3.066], [8.393, 7.41, 3.673], [7.766, 3.699, 8.449], [0.7, 3.217, 3.039], [8.661, 0.467, 5.457], [7.368, 4.127, 4.369], [7.819, 7.427, 0.584], [5.375, 5.698, 7.78], [7.781, 4.872, 0.58], [7.752, 8.308, 4.777], [3.141, 8.129, 2.712], [5.396, 7.724, 5.367], [4.92, 1.813, 4.156], [1.047, 0.324, 3.21], [5.535, 8.084, 3.854], [4.567, 1.201, 2.767], [8.392, 5.601, 6.279], [1.331, 7.713, 0.972], [4.592, 6.385, 5.483], [0.67, 1.105, 4.445], [0.175, 4.646, 2.737], [0.955, 1.742, 1.061], [7.546, 2.604, 3.99], [8.449, 4.518, 5.439], [7.796, 6.215, 8.625], [4.136, 1.054, 5.333], [2.096, 7.206, 4.827], [2.892, 8.604, 0.048], [2.964, 1.751, 7.371], [8.611, 8.528, 2.598], [2.771, 2.984, 8.216], [1.839, 7.757, 8.552], [1.804, 7.923, 6.108], [0.011, 7.846, 1.328], [3.985, 2.204, 6.298], [3.801, 0.687, 8.291], [7.312, 6.391, 3.245], [7.24, 6.472, 6.357], [0.309, 3.307, 8.03], [1.084, 4.647, 7.978], [1.18, 5.69, 2.995], [1.569, 1.46, 6.783], [0.369, 2.457, 6.766], [6.4, 0.316, 1.464], [4.94, 5.844, 2.771], [3.084, 5.474, 7.272], [6.571, 1.713, 6.121], [4.053, 4.202, 1.17], [2.461, 8.62, 1.482], [1.742, 0.886, 1.979], [6.439, 1.666, 4.587], [6.562, 2.696, 1.574]], "H": [[5.588, 3.64, 6.489], [2.804, 8.082, 6.503], [1.784, 3.211, 2.955], [6.385, 4.331, 4.784], [7.337, 4.075, 7.52], [6.261, 0.734, 6.418], [0.129, 7.997, 7.454], [0.422, 1.095, 0.338], [2.98, 5.884, 8.273], [3.165, 0.813, 4.899], [4.782, 4.019, 4.294], [2.453, 6.054, 6.628], [3.567, 1.596, 2.534], [3.644, 3.336, 3.212], [8.585, 3.227, 1.281], [7.21, 1.664, 8.724], [6.81, 8.564, 7.49], [8.067, 0.893, 7.416], [5.098, 5.32, 8.744], [5.258, 5.695, 4.957]]}}, "run_times": ["melt and quenches on learned NEPs in LAMMPS, and an anneal on PET-MAD-S 1.6, 6 runs (111 to 112 atoms): 6,472 to 8,138 s each on 4 vCPUs (AMD EPYC).", "r²SCAN+rVV10 relaxation in VASP, 5 runs (111 to 112 atoms): 247 to 1,409 s each on 16 vCPUs (AMD EPYC, Intel Xeon).", "a step, with no result, 3 runs: 42 to 63 s each on 16 vCPUs (AMD EPYC, Intel Xeon).", "r²SCAN+rVV10 elastic constants in VASP, 5 runs (111 to 112 atoms): 577 to 995 s each on 16 vCPUs (AMD EPYC).", "HSE06 levels in VASP, 3 runs (111 to 112 atoms): 262 to 380 s each on 16 vCPUs (AMD EPYC, Intel Xeon).", "r²SCAN optical spectrum in VASP, 3 runs (111 to 112 atoms): 322 to 727 s each on 16 vCPUs (AMD EPYC, Intel Xeon)."]}